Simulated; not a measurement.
{"formula": "Hf4AsTe5", "space_group": "C2/m", "property": "plasma frequency and Fermi velocity", "method": {"name": "r²SCAN+rVV10", "program": "The DFT code and BoltzTraP2 26.3.1", "known_error": "In our tests on 28 metals, its plasma frequencies missed the measured ones by 13% in the median and were mostly too high, most of all in the magnets Fe and FeSn, at 1.7 and 2.6 times the measured."}, "notes": ["BoltzTraP2 interpolated the bands from 13885 irreducible k-points. The sums over the Fermi surface are at 300 K, without spin–orbit coupling. The plasma frequency is Drude's, unscreened. All electrons are taken to have one mean free path λ, which isn't calculated. Correlations that make electrons heavier are left out."], "values": {"plasma_frequency_eV": 2.35, "rms_fermi_velocity_1e5_m_per_s": 4.41, "resistivity_times_mean_free_path_1e-16_ohm_m2": 41.9, "lowest_plasma_frequency_eV": 1.25, "highest_plasma_frequency_eV": 3.31, "resistivity_times_mean_free_path_along_best_axis_1e-16_ohm_m2": 21.4, "resistivity_times_mean_free_path_along_worst_axis_1e-16_ohm_m2": 140}, "structure": {"cell": {"a": 17.416, "b": 3.895, "c": 8.012, "beta": 102.37}, "sites": [["Hf", "4i", 0.1534, 0, 0.0741], ["Hf", "4i", 0.5, 0, 0.2245], ["As", "2a", 0, 0, 0], ["Te", "2c", 0, 0, 0.5], ["Te", "4i", 0.3291, 0, 0.1827], ["Te", "4i", 0.3336, 0, 0.6606]], "relaxed_in": "r²SCAN+rVV10", "starting_structure": "a calculated one from the Alexandria database"}, "ground_state": {"method": "r²SCAN+rVV10", "program": "dft", "energy_above_hull_meV_per_atom": 40, "magnetic_order": "none"}, "notes_on_the_results": {"notes": ["The plasma frequency is 3.31 eV along b, 2.00 along a and 1.25 normal to the ab plane, with a root mean square of 2.35. On their own k-mesh, these sums have 0.29 states per eV and atom at the Fermi level.", "The resistivity times λ is 21.4 × 10⁻¹⁶ Ω m² along b, 56.4 along a and 140 normal to the ab plane, with a harmonic mean of 41.9."]}, "run_times": {"this_property": ["r²SCAN+rVV10 single point with band energies, 21 runs (10 atoms, 200 k-points): from 20 s (bands at 320 k-points) to 78 s (bands at 1,735 k-points) on 16 vCPUs, summing to 17 min.", "BoltzTraP2, band interpolation and Boltzmann transport, 4 runs (10 atoms, 6 bands): from 3 s (82 irreducible k-points) to 17 s (1,796 irreducible k-points) on 4 vCPUs, summing to 27 s.", "BoltzTraP2, band interpolation and Boltzmann transport, 2 runs (10 atoms, 6 bands): 2.6 min (4,730 irreducible k-points) and 10 min (13,885 irreducible k-points) on 32 vCPUs.", "Together these used 11 vCPU-hours."]}}